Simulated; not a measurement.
{"formula": "Pt2Ge", "space_group": "P-62m", "property": "relaxed structure and ground state", "method": {"name": "r²SCAN", "program": "ABINIT 10.8.3", "in_general": "The crystal is relaxed with density functional theory in ABINIT, a plane-wave PAW code, using r²SCAN, a meta-GGA functional, with spin. DFT starts from a learned potential's guess (PET-MAD or PET-OMat) where that lies near the starting structure, and from the starting structure too where the guess goes far. A few collinear magnetic orders are tried wherever a moment survives, and the relaxation keeps the starting symmetry unless such an order lowers it. All this is at 0 K, for perfectly ordered crystals, without zero-point energy, spin–orbit coupling, a Hubbard U or long-range dispersion forces. ABINIT's PAW files are the JTH set, which was made with PBE."}, "values": {"volume_Å3_per_atom": 15.55, "density_g_per_cm3": 16.48, "formation_energy_eV_per_atom": -0.357, "band_gap_eV": 0.0, "magnetic_order": "none"}, "structure": {"cell": {"a": 6.734, "c": 3.563}, "sites": [["Pt", "3f", 0.3802, 0, 0], ["Pt", "3g", 0.7189, 0, 0.5], ["Ge", "1a", 0, 0, 0], ["Ge", "2d", "1/3", "2/3", 0.5]], "relaxed_in": "r²SCAN", "starting_structure": "a calculated one from the Materials Project", "before_relaxation": {"space_group": "P-62m", "cell": {"a": 6.744, "c": 3.541}, "sites": [["Pt", "3f", 0.3782, 0, 0], ["Pt", "3g", 0.7169, 0, 0.5], ["Ge", "1a", 0, 0, 0], ["Ge", "2d", "1/3", "2/3", 0.5]]}}, "notes_on_the_results": {"notes": ["Relaxed Pt₂Ge: space group P-62m, 9 atoms in the primitive cell, 15.55 Å³ per atom, 16.48 g/cm³", "Neighbours: Pt1 has 5 Ge (1 at 2.56 and 4 at 2.76 Å) and 6 Pt (2 at 2.89 and 4 at 2.91 Å). Pt2 has 4 Ge (2 at 2.44 and 2 at 2.60 Å) and 6 Pt (2 at 2.89 and 4 at 2.91 Å). Ge1 has 9 Pt (3 at 2.56 and 6 at 2.60 Å) [tricapped trigonal prism]. Ge2 has 9 Pt (3 at 2.44 and 6 at 2.76 Å). The shortest Ge–Ge distance is 3.56 Å.", "Formation energy: −0.357 eV per atom, from fcc Pt (space group Fm-3m) and Ge (space group Fd-3m).", "Magnetism: no moments. No lower state came from starting with parallel spins.", "Band gap (r²SCAN): none, so it is a metal. Its electrons could fill whole bands, but these overlap the next by at least 1.50 eV. The density of states at the Fermi level, averaged over about 0.1 eV, is 0.19 per eV per atom."]}, "run_times": {"this_calculation": ["ABINIT, r²SCAN single point, 4 runs (9 atoms): from 1.7 min (225 k-points, light settings) to 4.3 min (225 k-points, spin-polarised, light settings) on 16 vCPUs (Intel Xeon), summing to 11 min.", "The learned potential PET-OMat, finite-difference Hessian to precondition DFT's relaxation (9 atoms): 10 s on 4 vCPUs (AMD EPYC).", "ABINIT, r²SCAN relaxation (9 atoms, 225 k-points, 2 steps): 3.7 min on 16 vCPUs (Intel Xeon).", "ABINIT, r²SCAN single point with band energies (9 atoms, 396 k-points, bands at 98 k-points): 4.7 min on 16 vCPUs (Intel Xeon).", "Together these used 5.3 vCPU-hours."]}}